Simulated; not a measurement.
{"formula": "Sc4RhInGa2", "space_group": "R-3m", "property": "electric field gradients and quadrupole couplings", "method": {"name": "r²SCAN", "program": "dft", "known_error": "In our tests on 74 crystals, 83 quadrupole couplings of various elements lay typically 10% from the measured ones, and within 25% four times in five, though small ones can be far off."}, "notes": ["The gradients are for atoms at rest. Vzz is the tensor's principal value of largest size. A coupling is the size of eQVzz/h, for the isotope's tabulated quadrupole moment Q (Stone, IAEA, INDC(NDS)-0833, 2021). A site's number counts its element's sites in the structure's order.", "Spin–orbit coupling is left out, which can move the gradients at and beside In. In our tests it moved some heavy elements' by next to nothing, and Bi's in Bi₂Se₃ by over half."], "caution": "Some of these results are doubtful; see the notes after them.", "structure": {"cell": {"a": 4.773, "c": 23.236}, "sites": [["Sc", "6c", 0, 0, 0.1169], ["Sc", "6c", 0, 0, 0.3699], ["Rh", "3a", 0, 0, 0], ["In", "3b", 0, 0, 0.5], ["Ga", "6c", 0, 0, 0.2487]], "relaxed_in": "r²SCAN", "starting_structure": "a calculated one from the Alexandria database"}, "values": {"sites": {"Sc1": {"Vzz_1e21_V_per_m2": -1.04, "asymmetry": 0.0, "isotope": "45Sc", "quadrupole_coupling_size_MHz": 5.53, "highest_NQR_line_MHz": 1.18}, "Sc2": {"Vzz_1e21_V_per_m2": 1.76, "asymmetry": 0.0, "isotope": "45Sc", "quadrupole_coupling_size_MHz": 9.38, "highest_NQR_line_MHz": 2.01}, "Rh": {"Vzz_1e21_V_per_m2": 6.29, "asymmetry": 0.0}, "In": {"Vzz_1e21_V_per_m2": -3.62, "asymmetry": 0.0, "isotope": "115In", "quadrupole_coupling_size_MHz": 67.6, "highest_NQR_line_MHz": 11.3}, "Ga": {"Vzz_1e21_V_per_m2": 1.14, "asymmetry": 0.0, "Vzz_axis": "along c (towards a neighbouring Sc)", "isotope": "69Ga", "quadrupole_coupling_size_MHz": 4.71, "highest_NQR_line_MHz": 2.36}}}, "ground_state": {"method": "r²SCAN", "program": "dft", "energy_above_hull_meV_per_atom": 74, "magnetic_order": "none"}, "notes_on_the_results": {"notes": ["By Löwdin's projections, Ga's p orbital along the axis of Vzz holds 0.88 electrons, and the two across it 0.90 each on average. These counts move charge from anions to cations, so they compare only between sites with like neighbours, and to about 0.03 electron. In our tests an imbalance of under 0.2 electron followed the gradient poorly.", "At Sc1, Sc2, Rh and In, a coarser mesh of k-points may change the gradient by up to a quarter, or by 0.04 × 10²¹ V/m² where it is small."]}, "run_times": {"this_property": ["r²SCAN single point with electric field gradients, 2 runs (8 atoms): 9 s (1,323 k-points) and 14 s (2,916 k-points) on 16 vCPUs (AMD EPYC).", "r²SCAN single point (8 atoms, 784 k-points): 17 s on 4 vCPUs (AMD EPYC).", "Together these used 7.3 vCPU-minutes."]}}